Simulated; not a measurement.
{"formula": "Co3TeO8", "space_group": "P1", "property": "effective masses", "method": {"name": "r²SCAN+U without spin–orbit coupling or phonons, as the bare bands' conductivity masses, averaged over each edge's carriers at 300 K", "program": "The DFT code and BoltzTraP2 26.3.1"}, "notes": ["A carrier's mass is the harmonic mean over directions.", "The distance to the next band is the least at one k-point, among the states within 0.1 eV of the edge.", "A density-of-states mass is that of one band with both spins which would hold as many carriers.", "The moments are held in their order, which a real crystal may have lost at 300 K. Another order, even of nearly the same energy, can halve or double a heavy mass.", "These masses can depend strongly on the U, and with the same U two codes differed by a quarter in one of our tests. Real carriers in such a crystal may hop as small polarons, which are left out.", "Coordinates of k are in the reciprocal axes of the conventional cell.", "The remaining notes are on the crystal's structure and ground state.", "The crystal's structure is within 0.1 Å of space group P2.", "In our tests on oxides, the gap in r²SCAN with a U missed measured ones by 0.5 eV on average, and was about as often too wide as too narrow.", "r²SCAN+U can choose the wrong magnetic order, or give one to a crystal that really has none.", "With a U, an order of the d orbitals can distort a crystal far more than it really does."], "caution": "Some of these results are doubtful; see the notes after them.", "structure": {"cell": {"a": 4.302, "b": 4.853, "c": 5.332, "alpha": 90, "beta": 90.02, "gamma": 90.97}, "sites": [["Co", "1a", 0, 0, 0], ["Co", "1a", 0.0011, 0.4999, 0.2784], ["Co", "1a", 0.5008, 0.5013, 0.8032], ["Te", "1a", 0.5002, 0.0009, 0.5003], ["O", "1a", 0.2349, 0.3313, 0.0319], ["O", "1a", 0.2395, 0.8312, 0.25], ["O", "1a", 0.2611, 0.8216, 0.7619], ["O", "1a", 0.267, 0.3323, 0.5351], ["O", "1a", 0.7337, 0.6699, 0.5342], ["O", "1a", 0.7382, 0.1785, 0.7634], ["O", "1a", 0.7652, 0.1677, 0.253], ["O", "1a", 0.7668, 0.6657, 0.0284]], "relaxed_in": "r²SCAN+U (U = 2.3 eV on Co)", "starting_structure": "a calculated one from the Alexandria database"}, "values": {"electron_mass_mₑ": 6.2, "electron_masses_by_direction_mₑ": {"at 12° from a": 4.0, "at 8° from the normal to the ac plane": 6.9, "at 14° from c": 12}, "electron_density_of_states_mass_mₑ": 3.8, "effective_density_of_conduction_states_at_300_K_per_cm3": 1.9e+20, "conduction_bottom_at": "zone-boundary point k = (0, 0, 0.5)", "distance_to_the_next_conduction_band_of_its_spin_eV": 1.16, "distance_to_the_conduction_bottom_of_the_other_spin_eV": 1.09, "hole_mass_mₑ": 5.5, "hole_masses_by_direction_mₑ": {"at 10° from [110]": 2.9, "at 2° from [1−11]": 9.7, "at 13° from [1−1−1]": 11}, "hole_density_of_states_mass_mₑ": 7.5, "effective_density_of_valence_states_at_300_K_per_cm3": 5.1e+20, "valence_top_at": "near k = (0.06, 0.31, −0.07)", "distance_to_the_next_valence_band_of_its_spin_eV": 0.27, "distance_to_the_valence_top_of_the_other_spin_eV": 0.37}, "ground_state": {"method": "r²SCAN+U", "program": "dft", "energy_above_hull_meV_per_atom": 82, "magnetic_order": "ferromagnetic"}, "notes_on_the_results": {"notes": ["HSE06 puts the valence top at zone-boundary point k = (0, 0.5, 0), so the holes' masses may differ from these.", "The gap of these bands, 0.14 eV, is well under HSE06's, 1.22, but HSE06 can overstate the gaps of such compounds, so either may be the nearer.", "The real crystal may be a metal, without these band edges.", "The remaining notes are on the crystal's structure and ground state.", "The crystal's relaxation began in space group P2 with 12 atoms in the primitive cell, and didn't keep that symmetry."], "on_the_method": {"known_error": "We have no test on magnets or on bands as narrow as its electrons' and holes', whose masses depend strongly on the functional and the U, and whose real carriers often hop as small polarons."}}, "run_times": {"this_property": ["r²SCAN+U single point with band energies, 6 runs (12 atoms, 336 k-points, spin-polarised): from 34 s (bands at 1 k-point) to 80 s (bands at 226 k-points) on 16 vCPUs, summing to 5.4 min.", "BoltzTraP2, band interpolation and Boltzmann transport (12 atoms, 5 bands, 482 irreducible k-points): 12 s on 4 vCPUs (Intel Xeon).", "Together these used 88 vCPU-minutes."]}}